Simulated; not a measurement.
{"formula": "Mo2CoRh", "space_group": "Pmmm", "property": "magnetocrystalline anisotropy and orbital moments", "method": {"name": "r²SCAN with spin–orbit coupling, in the projected form, by second variation, summed by tetrahedra", "program": "dft", "known_error": "On 20 ferromagnetic metals in our tests, given their measured structures and orders, it had the measured easy direction for 16 and the anisotropy constant within a factor of two for 10, but another order can reverse its sign. r²SCAN has no unique form for spins that can tilt. On 60 random magnets with small cells, in the DFT code but with smearing, older PAW data and coarser k-meshes, the spin–orbit part in its multicollinear form, which we trust less, differed from the projected form's by a median of 21%, and had the other sign for 6. In the projected form, second variation came within 10% of self-consistent runs for 56 of the 58 of those that had both."}, "notes": ["The anisotropy is for 0 K, and includes the dipolar energy. We haven't tested the orbital moments against measurements.", "The remaining notes are on the crystal's structure and ground state.", "r²SCAN puts the magnetic metals Cr, Fe and Co too low in energy beside many of their compounds, so one that has been made can seem unstable, most of all where that element is among its competing phases.", "r²SCAN can give a metal moments that are too large, or that the real one lacks, and can choose the wrong order."], "values": {"anisotropy_constant_MJ_per_m3": 0.16, "anisotropy_energy_meV_per_magnetic_atom": 0.056, "easy_axis": "b", "hard_axis": "c", "direction_is_clear_of_the_k_point_error": true, "orbital_moments_μB": {"spins along b": {"Co": 0.05}, "spins along a": {"Co": 0.056}}}, "structure": {"cell": {"a": 2.711, "b": 3.789, "c": 5.385}, "sites": [["Mo", "2q", 0, 0, 0.2393], ["Co", "1f", 0.5, 0.5, 0], ["Rh", "1h", 0.5, 0.5, 0.5]], "relaxed_in": "r²SCAN", "starting_structure": "a calculated one from the Alexandria database"}, "ground_state": {"method": "r²SCAN", "program": "dft", "energy_above_hull_meV_per_atom": 81, "magnetic_order": "antiferromagnetic"}, "notes_on_the_results": {"notes": ["In the calculated order, spins are parallel out to 2.71 Å, and opposed in all of the Co–Co pairs at 3.79 Å and in all at 4.66 Å. The real crystal's pattern can be another.", "Spin–orbit coupling is added to the collinear state by second variation. In r²SCAN the spin moments within atomic spheres are Co ±1.42 μB.", "The easiest direction is b. Spins along a cost 0.056 meV per magnetic atom more, and along c, the hardest, 0.086. The barrier between the first two is K = 0.163 MJ/m³, to within about 0.032 from the k-points and how they are summed.", "In meV per magnetic atom, the energy along a less that along b is made of +0.083 from spin–orbit coupling in second variation with smearing, −0.007 from removing the smearing and −0.020 from the dipolar fields between the atoms (without a sample's shape). Half the change in each element's spin–orbit energy is Mo +0.004, Co +0.006, Rh +0.068. That splits what two elements cause together equally between them, and would add up to the first part if second order were exact.", "Orbital moments are means over a site's atoms, projected on orthogonalised (Löwdin) atomic orbitals, in second variation, and positive where parallel to the atom's spin.", "The dipolar part is summed over the spin density of the run without spin–orbit coupling. It leaves out each atom's field on itself, taking an atom to be all the points that lie nearest to it.", "In its projected form, r²SCAN sees the spin density only along the direction that is being tested, so a tilt of the spins away from that direction has no exchange field.", "The finest k-mesh has 4,096 points. The directions' energies are summed on it by tetrahedra, which have no smearing but converge more slowly with the k-mesh. The density, the spin and orbital moments and the elements' shares have a Gaussian smearing of 0.1 eV. The PAW data and the cutoff, of 561 eV, are the defaults of the DFT code."]}, "run_times": {"this_property": ["r²SCAN single point (8 atoms, 512 k-points, spin-polarised): 35 s on 4 vCPUs (Intel Xeon).", "NumPy and SciPy, dipolar sum over the spin density: 4 s on 4 vCPUs (Intel Xeon).", "r²SCAN single point with force-theorem magnetic anisotropy, continued from the converged state (8 atoms, 512 k-points, 4,096-point k-mesh for the non-self-consistent bands, spin-polarised): 6.2 min on 4 vCPUs (Intel Xeon).", "Together these used 27 vCPU-minutes."]}}